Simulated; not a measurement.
{"material": "amorphous C₅₅Si₄₅ at 2.660 g/cm³", "nominal_atomic_percent": {"C": 55.0, "Si": 45.0}, "how_its_cells_were_made": "Learned potentials (NEPs) cooled 6 melts of about 100 atoms (starting temperature 3500 to 4100 K) at 8 to 31 K/ps, at the stated density. Of several coolings of each, the amorphous one of lowest energy was annealed by the learned potential PET-MAD. The amorphous ones were 5 from the NEP fitted to PBEsol. VASP, in r²SCAN+rVV10 without spin, then relaxed each glass's atoms at 0 K. Springs hindered gas molecules from forming while it was hot. The density is an input. So fast a quench leaves far more dangling bonds than a real film has, and the composition may really crystallise or unmix.", "remarks": ["Some of these results are doubtful; see the notes after them."], "cell": "Number 4 of 5. One cell's values scatter about the glass's.", "atoms_in_the_cell": {"C": 55, "Si": 45}, "structure": {"method": "A learned potential's quench, last relaxed in r²SCAN+rVV10 by our DFT code.", "cubic_cell_side_angstrom": 10.631, "positions_angstrom": {"C": [[4.52, 6.01, 3.31], [6.5, 3.19, 10.13], [1.06, 3.51, 0.41], [7.17, 10.1, 9.38], [7.05, 4.21, 2.4], [2.29, 9.07, 9.7], [8.41, 1.51, 3.71], [7.19, 3.53, 5.3], [6.63, 0.67, 6.35], [1.14, 3.05, 7.79], [9.04, 4.24, 8.6], [9.06, 8.89, 5.94], [7.47, 6.58, 4.54], [3.58, 3.74, 9.88], [4.31, 6.98, 9.91], [6.46, 0.98, 1.55], [3.42, 7.71, 5.5], [5.98, 8.42, 6.78], [1.12, 10.11, 7.1], [9.42, 7.25, 8.3], [9.58, 9.17, 0.73], [9.89, 1.06, 9.39], [1.92, 2.8, 4.63], [3.05, 4.97, 6.28], [0.68, 6.87, 6.13], [9.49, 7.56, 3.09], [2.36, 6.56, 2.27], [9.58, 2.09, 6.45], [3.87, 6.59, 2.24], [3.87, 0.58, 3.71], [6.71, 7.16, 1.54], [6.03, 4.23, 5.19], [4.65, 9.5, 1.08], [8.23, 6.84, 7.75], [6.63, 4.76, 10.18], [4.43, 0.66, 9.51], [1.18, 1.4, 4.38], [9.86, 4.36, 3.29], [3.26, 7.74, 7.09], [4.19, 3.09, 2.07], [9.39, 10.06, 1.76], [1.26, 9.38, 3.9], [4.28, 2.64, 7.15], [3.79, 0.0, 5.19], [4.42, 10.51, 8.13], [9.45, 5.76, 0.58], [10.52, 5.54, 5.69], [9.09, 9.99, 5.03], [9.26, 2.47, 0.95], [1.82, 6.11, 3.61], [1.39, 5.9, 9.03], [1.99, 0.94, 1.09], [1.57, 7.03, 1.24], [6.26, 9.38, 3.84], [5.54, 5.44, 7.88]], "Si": [[2.79, 9.41, 8.0], [4.89, 7.26, 7.95], [2.83, 2.96, 0.87], [7.4, 0.06, 4.65], [4.84, 5.2, 9.68], [2.5, 3.21, 6.48], [3.16, 10.32, 0.09], [1.83, 10.48, 5.38], [9.93, 1.18, 4.82], [4.86, 8.94, 5.25], [10.46, 8.37, 7.04], [2.36, 7.29, 10.15], [3.57, 2.41, 3.57], [5.87, 10.59, 10.62], [4.7, 0.96, 6.56], [4.98, 7.6, 0.99], [10.1, 4.14, 1.38], [6.21, 5.37, 3.69], [6.27, 9.97, 7.78], [1.66, 7.68, 4.64], [9.3, 6.03, 4.21], [1.99, 0.33, 2.92], [10.15, 3.88, 7.06], [2.06, 6.31, 7.28], [3.35, 5.95, 4.73], [5.98, 2.85, 1.44], [7.49, 5.57, 1.02], [0.19, 1.26, 7.75], [10.05, 5.83, 9.38], [7.37, 5.3, 8.48], [0.32, 1.73, 0.33], [10.03, 9.27, 3.46], [4.82, 4.36, 6.63], [5.29, 10.44, 2.58], [8.56, 2.67, 9.79], [8.23, 3.4, 3.62], [7.39, 7.83, 3.08], [8.35, 1.09, 1.9], [4.7, 2.49, 9.1], [10.24, 7.32, 1.36], [0.84, 4.58, 4.25], [7.72, 2.13, 6.37], [7.57, 7.62, 6.16], [1.79, 4.08, 9.37], [8.89, 10.12, 9.83]]}}, "density": {"method": "It's an input.", "g_per_cm3": 2.66}, "pressure": {"method": "The static pressure at that density, in r²SCAN+rVV10 by our DFT code.", "known_error": "It was within 1.5 GPa of VASP's in 19 films. It depends on the quench, and isn't a prediction of a deposited film's stress.", "caution": "Some of these results are doubtful; see the notes after them.", "gpa": -12.0, "notes_on_the_results": {"caution": ["At this density the quenched network is strongly stretched, so the values below aren't those of a film that is free of stress."]}}, "thermal_conductivity": {"method": "Calculated by the harmonic theory of Allen and Feldman, in r²SCAN+rVV10 without spin, by our plane-wave PAW DFT code. That relaxed the cell's atoms again at its volume, to 0.003 eV/Å, and found its force constants by perturbation theory, at 500 eV and the k-point (¼, ¼, ¼). They were interpolated to 4×4×4 wavevectors. The long-ranged forces of the Born charges are left out in this cell, where the filled and empty levels at that k-point, which may be a defect's, lie within 0.5 eV, and the levels there are smeared by 0.05 eV. A mode's diffusivity sums its couplings to the others by the heat flux, and we gave that sum's delta function a Gaussian's standard deviation of 1.7 meV, which is four spacings of the lower half of the modes. The modes have Bose–Einstein statistics, and the structure is frozen at every temperature. Anharmonicity, the long free paths of sound waves, any electrons' heat and a film's interfaces are left out.", "known_error": "It failed its check, and can read far too low. For 17 films of silicon nitride, silicon and carbon at room temperature, it gave a median 0.7 of the measured value, and 0.4 to 1.0 for eight in ten. It told them apart no better than one constant does. Hydrogenated silicon came out at a third of the measured value, and a bulk diamond-like carbon at under a tenth. Three carbon films read 0.8 to 1.5 at room temperature, and 0.4 to 0.9 at 100 K.", "cautions": ["Some of these results are doubtful; see the notes after them."], "at_300_k_w_per_m_k": 1.34, "along_x_y_and_z_at_300_k_w_per_m_k": [1.4, 1.24, 1.37], "by_temperature_w_per_m_k": {"100 K": 0.556, "150 K": 0.87, "200 K": 1.09, "250 K": 1.24, "300 K": 1.34, "400 K": 1.46, "500 K": 1.52, "600 K": 1.56}, "notes_on_the_results": {"cautions": ["In this cell, halving or doubling the Gaussian changes the value at 300 K by 15%.", "In this cell, halving or doubling the Gaussian changes the value at 100 K by 31%."]}}, "notes_on_the_results": {"remarks": ["1 of the 6 melts ended with crystallites or stacked layers, and is left out."]}, "run_times": ["r²SCAN+rVV10 relaxation, perturbation theory and Allen–Feldman sums in our DFT code (100 atoms): 439 s on 16 vCPUs (AMD EPYC)."]}